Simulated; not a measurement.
{"formula": "LaYO2(O2)", "space_group": "Cm", "property": "orbital make-up of the electronic states", "method": {"name": "r²SCAN, with Löwdin's projections of the states", "program": "our DFT code", "known_error": "In our tests on 61 crystals, our DFT code and VASP agreed within 0.05 eV on a centre and 1 point on a share nine times in ten, but another choice of orbitals often changes a share by 10 to 60% of itself, and typically moves a centre by 0.1 eV, or by 0.3 for an early metal's d and 0.7 for a metal's p."}, "notes": ["Our DFT code projects the states on free atoms' orbitals, made orthogonal by Löwdin's method, and our own script averages over energy, so counts and shares are approximate.", "A shell's centre is the mean energy of the middle 80% of its filled states, over all its element's atoms, and its marks are the means around their 10% and 90% points. Its count includes its share of the bonds, so a formally empty shell has one too.", "What a shell has below the lowest energy that is counted, as in the 2s bands of N, O and F, is left out, so its count can be short.", "Energies are from the valence-band top, and states are counted down to −12 eV. A shell may have gaps between its marks, so its centre is a mean and needn't be a level. Weight in a distant band can pull a mark far out, and the centre too.", "The shares of the highest filled and the lowest empty state are means over any states that are degenerate with them. Those within 0.3 eV can differ, since a flatter band nearby can outweigh that state.", "The rest of the states lies in shells that aren't named, such as most elements' outer s, or in no orbital, as between the atoms. Most metals' empty p shells aren't projected on, so their neighbours' counts and shares take in part of that weight.", "The d shells of La and Y are wide enough to take in part of the neighbours' states, so their weight in the filled states can be too high.", "The f shell of La is empty in the free atom, so its count is mixed in from other states, and its weight in the filled states depends much on the projection.", "r²SCAN puts the empty f levels of La too low, so their share of the lowest empty states can be too high.", "The remaining notes are on the crystal's structure and ground state.", "The gap in r²SCAN is typically 20 to 30% too narrow, by our tests."], "structure": {"cell": {"a": 6.66, "b": 3.981, "c": 6.462, "beta": 98.01}, "sites": [["La", "2a", 0, 0, 0], ["Y", "2a", 0.398, 0, 0.4614], ["O", "2a", 0.0522, 0, 0.387], ["O", "2a", 0.3546, 0, 0.1062], ["O", "2a", 0.624, 0, 0.7869], ["O", "2a", 0.7826, 0, 0.6462]], "relaxed_in": "r²SCAN", "starting_structure": "a calculated one from the Alexandria database"}, "values": {"filled_shells": {"La 5d": {"electrons_per_atom": 1.1, "centre_eV": -2.47, "lower_mark_eV": -4.7, "upper_mark_eV": -0.9}, "La 4f": {"electrons_per_atom": 0.2, "centre_eV": -1.46, "lower_mark_eV": -3.2, "upper_mark_eV": -0.3}, "Y 4d": {"electrons_per_atom": 1.1, "centre_eV": -2.2, "lower_mark_eV": -4.6, "upper_mark_eV": -0.8}, "O 2p": {"electrons_per_atom": 4.6, "centre_eV": -2.17, "lower_mark_eV": -5.0, "upper_mark_eV": -0.4}}, "shares_within_0.3_eV_of_the_valence_band_top_percent": {"O 2p": 93, "Y 4d": 2, "La 5d": 1, "La 4f": 1, "the rest": 2}, "shares_within_0.3_eV_of_the_conduction_band_bottom_percent": {"O 2p": 44, "La 5d": 19, "La 4f": 13, "Y 4d": 8, "the rest": 15}, "shares_of_the_highest_filled_state_percent": {"O 2p": 95, "La 4f": 3, "La 5d": 1, "the rest": 1}, "shares_of_the_lowest_empty_state_percent": {"O 2p": 45, "La 4f": 13, "La 5d": 10, "Y 4d": 7, "the rest": 25}}, "ground_state": {"method": "r²SCAN", "program": "our DFT code", "energy_above_hull_meV_per_atom": 28, "magnetic_order": "none"}, "run_times": {"this_property": ["Our DFT code, r²SCAN single point with density of states (6 atoms, 256 k-points, 2,304-point k-mesh for the density of states): 15 s on 16 vCPUs (AMD EPYC)."]}}